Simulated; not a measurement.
{"formula": "PtS2", "space_group": "R-3m", "property": "point defect", "of": {"defect": "interstitial Pt"}, "method": {"name": "HSE06 supercell at one k-point, with the atoms held where r²SCAN+rVV10 left them after a search in PBEsol, and corrected for its size", "program": "VASP 6.6.1, with our DFT code for the band gap and the permittivities, and pydefect 0.10.1 for the correction"}, "notes": ["Charges from +4 to −2 were calculated, in a supercell of 48 atoms whose images lie 9.8 Å apart. There, at one mean-value k-point, away from Γ, VASP relaxed 23 defect structures with PBEsol, and then, with r²SCAN+rVV10, the best at each charge that the defect held. A relaxation stops, often at its first step in the second functional, once it is predicted to gain under 4 meV more in the first or 8 meV in the second, and that gain is counted. One that runs out of steps may have up to 50 meV left. The size correction (after Kumagai and Oba) uses a static permittivity of 6.2 to 15.1 by axis.", "Each charge's spin was chosen at a k-point that splits degenerate levels, and in PBEsol unless another came close there, so a higher one may be the true one. Only the nearest neighbours are listed, so longer bonds may be left out.", "The remaining notes are on the crystal's structure and ground state.", "The gap in r²SCAN+rVV10 is typically 20 to 30% too narrow, by our tests."], "caution": "Some of these results are doubtful; see the notes after them.", "structure": {"cell": {"a": 3.529, "c": 16.569}, "sites": [["Pt", "3a", 0, 0, 0], ["S", "6c", 0, 0, 0.2583]], "relaxed_in": "r²SCAN+rVV10", "starting_structure": "a calculated one from the Open Quantum Materials Database"}, "values": {"host_band_gap_eV": 1.76, "stable_charges": [1, 0, -1, -2], "transition_levels": [{"charges": "+1/0", "above_valence_band_eV": 0.33, "below_conduction_band_eV": 1.43}, {"charges": "0/-1", "above_valence_band_eV": 0.99, "below_conduction_band_eV": 0.77}, {"charges": "-1/-2", "above_valence_band_eV": 1.56, "below_conduction_band_eV": 0.2}]}, "ground_state": {"method": "r²SCAN+rVV10", "program": "our DFT code", "energy_above_hull_meV_per_atom": 9, "magnetic_order": "none"}, "notes_on_the_results": {"notes": ["VASP then ran HSE06 on five of the defect's structures and on the perfect cell, with the atoms held. Those are the states that were stable in r²SCAN or might become so, with any other spin that lay lowest in PBEsol but that neither of the two could hold, and the hybrid hasn't tested any other charge. The valence-band top is the perfect cell's highest level, moved by r²SCAN's step from its k-point to the true top, and the gap of 1.8 eV is HSE06's by our DFT code. These values leave out spin–orbit coupling, which widens the ground state's gap by 0.02 eV.", "As the Fermi level rises through the gap, the defect's charge goes from +1 to 0, then −1, then −2. (+1/0) lies 0.33 eV above the valence-band top and 1.43 eV below the conduction-band bottom. (0/−1) lies 0.99 eV above the valence-band top and 0.77 eV below the conduction-band bottom. (−1/−2) lies 1.56 eV above the valence-band top and 0.20 eV below the conduction-band bottom.", "Counting from the valence-band top, the study from r²SCAN+rVV10's energies, in the same gap, has (+1/0) at 0.41 eV; (0/−1) at 1.17 eV; (−1/−2) at 1.69 eV.", "At a charge of +1, with one unpaired electron and 60% of the atoms' spin on four Pt, it has 6 S at 2.47 Å. At a charge of 0, it has 6 S at 2.44 Å. At a charge of −1, with one unpaired electron and 60% of the atoms' spin on three Pt, it has 6 S at 2.40 Å. At a charge of −2, it has 6 S at 2.36 to 2.39 Å.", "Where Pt has a partly filled d or f shell, its levels are less sure, since its structures and spins come from semilocal functionals, and a hybrid too can misplace such a shell. That near the conduction-band bottom, and at so high a charge, (−1/−2) may not lie in the gap at all, given the error of the correction for the cell's size.", "The remaining notes are on the crystal's structure and ground state.", "The crystal lies 9 meV per atom above another structure of this formula, a measured one (COD 1541044) in space group P-3m1."], "on_the_method": {"known_error": "This sort of defect wasn't checked systematically, but donors' levels deeper than 0.1 eV were 0.3 eV from measured ones on average, and anion vacancies' 0.5 eV."}}, "run_times": {"this_property": ["Our DFT code, r²SCAN single point, 2 runs (3 atoms): 4 s (196 k-points) and 9 s (784 k-points) on 4 vCPUs.", "Our DFT code, r²SCAN single point with band energies, 2 runs (3 atoms, 196 k-points): 4 s (bands at 31 k-points) and 5 s (bands at 100 k-points) on 4 vCPUs (Intel Xeon).", "Our DFT code, HSE06 single point with band energies, 2 runs (3 atoms, 256 k-points): 11 s (bands at 1 k-point) and 16 s (bands at 4 k-points) on 16 vCPUs.", "Our DFT code, r²SCAN single point with band energies (3 atoms, 320 k-points, bands at 4 k-points): 4 s on 4 vCPUs (AMD EPYC).", "Our DFT code, r²SCAN DFPT Γ-point phonons, permittivity and Born charges with their ground state (3 atoms, 392 k-points, further k-points of its own for the field's response): 26 s on 4 vCPUs (Intel Xeon).", "pydefect, finite-size charge corrections, 28 runs: 2 to 3 s each on 4 vCPUs (AMD EPYC), summing to 61 s.", "Its runs, timed or not, include those on the perfect crystal, and the semilocal search for the defect's structures."]}}